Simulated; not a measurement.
{"formula": "MnSb3(PO4)6", "space_group": "P1", "property": "surface energy and band edges", "of": {"face": "(1 0 0)", "terminations": ["O, with O at 0.13 Å and Sb at 0.23 Å beneath it as cut", "2 O, with PO at 0.26 Å beneath it as cut"]}, "method": {"name": "r²SCAN+U (U = 1.7 eV on Mn) on a slab", "program": "dft"}, "notes": ["The cut breaks 4.6 Sb–O (1.95 to 1.97 Å), 3.1 Mn–O (1.94 to 2.10 Å) and 1.5 P–O (1.55 Å) bonds per nm², for the two new faces together.", "The slab's two sides differ, so its energy and stress are their means, and any pair of numbers is in the order of the terminations.", "In the slab's middle, the orbitals that have a U started from the crystal's own filling. Near its faces they went on from a thinner slab's, which had started from that too. The free atoms were slightly shaken. The outer ions' other fillings weren't searched, and one may lie lower.", "The slab is bare and stoichiometric. A learned potential (PET-OMat) chose its cut and starting positions, from which r²SCAN+U relaxed it, with its middle held.", "The values leave out spin–orbit coupling.", "The remaining notes are on the crystal's structure and ground state.", "In our tests on oxides, the gap in r²SCAN with a U missed measured ones by 0.5 eV on average, and was about as often too wide as too narrow.", "r²SCAN+U can choose the wrong magnetic order, or give one to a crystal that really has none.", "With a U, an order of the d orbitals can distort a crystal far more than it really does."], "caution": "Some of these results are doubtful; see the notes after them.", "structure": {"cell": {"a": 8.253, "b": 8.299, "c": 8.8, "alpha": 62.09, "beta": 89.97, "gamma": 60.62}, "sites": [["Mn", "1a", 0, 0, 0], ["Sb", "1a", 0.2098, 0.5802, 0.6294], ["Sb", "1a", 0.4932, 0.0098, 0.4859], ["Sb", "1a", 0.7017, 0.5938, 0.1119], ["P", "1a", 0.0991, 0.0843, 0.2974], ["P", "1a", 0.3153, 0.0802, 0.8133], ["P", "1a", 0.386, 0.5055, 0.3069], ["P", "1a", 0.5989, 0.514, 0.8068], ["P", "1a", 0.8166, 0.8005, 0.3028], ["P", "1a", 0.8922, 0.7933, 0.813], ["O", "1a", 0.0935, 0.672, 0.7904], ["O", "1a", 0.1304, 0.0386, 0.1496], ["O", "1a", 0.1377, 0.885, 0.4779], ["O", "1a", 0.1758, 0.0106, 0.8551], ["O", "1a", 0.195, 0.6576, 0.1671], ["O", "1a", 0.2357, 0.3023, 0.7931], ["O", "1a", 0.2398, 0.147, 0.3253], ["O", "1a", 0.3453, 0.111, 0.6306], ["O", "1a", 0.3734, 0.479, 0.4925], ["O", "1a", 0.4565, 0.448, 0.7944], ["O", "1a", 0.4884, 0.2739, 0.3373], ["O", "1a", 0.5164, 0.917, 0.9602], ["O", "1a", 0.5233, 0.7293, 0.6225], ["O", "1a", 0.5355, 0.5711, 0.2669], ["O", "1a", 0.559, 0.5715, 0.954], ["O", "1a", 0.6146, 0.9125, 0.329], ["O", "1a", 0.7393, 0.904, 0.637], ["O", "1a", 0.8039, 0.3441, 0.8451], ["O", "1a", 0.835, 0.6287, 0.2656], ["O", "1a", 0.836, 0.9745, 0.1563], ["O", "1a", 0.8671, 0.9613, 0.8509], ["O", "1a", 0.8787, 0.6087, 0.9656], ["O", "1a", 0.8901, 0.2734, 0.2588], ["O", "1a", 0.9721, 0.6595, 0.4864]], "relaxed_in": "r²SCAN+U (U = 1.7 eV on Mn)", "starting_structure": "a calculated one from the Alexandria database", "slab": {"atoms": 102, "thickness_A": 20.6, "surface_cell": {"a": 8.3, "b": 8.8, "gamma": 62.1}}}, "values": {"mean_surface_energy_J_per_m2": null, "ionisation_energy_eV": null, "electron_affinity_eV": null}, "ground_state": {"method": "r²SCAN+U", "program": "dft", "energy_above_hull_meV_per_atom": 0, "magnetic_order": "ferromagnetic", "kind_of_order_is_decided_in_this_method": false}, "notes_on_the_results": {"notes": ["The slab, or the cell that it's set against, may not have kept the crystal's state of spins and orbitals, since the slab has under a quarter of that cell's gap. So its figures are unreliable, and none is given as a value.", "The remaining notes are on the crystal's structure and ground state.", "The crystal's relaxation began in space group R3 with 34 atoms in the primitive cell, and didn't keep that symmetry.", "The magnetic order is undecided, since the lowest states are too close to rank with confidence. The spins lie 8.3 Å or more apart and hardly couple, so they would be paramagnetic at all but the lowest temperatures."], "on_the_method": {"known_error": "None applies, since it gives no value."}}, "run_times": {"this_property": ["The learned potential PET-OMat, first guess at the structure, which DFT may not use (34 atoms): 28 s on 4 vCPUs (AMD EPYC).", "The learned potential PET-OMat, screening and relaxations of candidate slabs, 5 runs: from 2.4 min (at most 96 atoms, 1 face) to 13 min (at most 200 atoms, 6 faces) on 16 vCPUs, summing to 25 min.", "r²SCAN+U single point, 32 runs (spin-polarised): from 27 s (34 atoms, 36 k-points) to 24 min (102 atoms, 49 k-points, cell with vacuum) on 16 vCPUs (AMD EPYC), summing to 4.1 h.", "r²SCAN+U relaxation in a fixed cell, 15 runs (spin-polarised): from 54 s (34 atoms, 36 k-points, 7 steps) to 19 min (102 atoms, 25 k-points, cell with vacuum, 9 steps) on 16 vCPUs (AMD EPYC), summing to 84 min.", "r²SCAN+U single point with band energies, 4 runs (spin-polarised): from 29 s (34 atoms, 3×3×3 k-mesh, bands at 1 k-point) to 21 min (102 atoms, 49 k-points, bands at 20 k-points, cell with vacuum) on 16 vCPUs (AMD EPYC), summing to 44 min.", "HSE06 single point with band energies (34 atoms, 3×3×3 k-mesh, bands at 3 k-points, spin-polarised): 1.7 min on 32 vCPUs (AMD EPYC).", "HSE06 single point (68 atoms, 4 k-points, spin-polarised, cell with vacuum): 55 min on 16 vCPUs (AMD EPYC).", "HSE06 single point, unfinished (68 atoms, 9 k-points, spin-polarised, cell with vacuum): 20 h on 16 vCPUs (AMD EPYC).", "Together these used 442 vCPU-hours.", "These runs were for 7 cuts of its faces together."]}}